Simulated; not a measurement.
{"formula": "CeSI", "space_group": "Pbca", "property": "orbital make-up of the electronic states", "method": {"name": "r²SCAN+rVV10, with Löwdin's projections of the states", "program": "our DFT code", "known_error": "In our tests on 61 crystals, our DFT code and VASP agreed within 0.05 eV on a centre and 1 point on a share nine times in ten, but another choice of orbitals often changes a share by 10 to 60% of itself, and typically moves a centre by 0.1 eV, or by 0.3 for an early metal's d and 0.7 for a metal's p."}, "notes": ["Our DFT code projects the states on free atoms' orbitals, made orthogonal by Löwdin's method, and our own script averages over energy, so counts and shares are approximate.", "A shell's centre is the mean energy of the middle 80% of its filled states, over all its element's atoms, and its marks are the means around their 10% and 90% points. Its count includes its share of the bonds, so a formally empty shell has one too.", "Energies are from the valence-band top, and states are counted down to −12 eV, or −17 for Ce 5d, S 3p and I 5p. A shell may have gaps between its marks, so its centre is a mean and needn't be a level. Weight in a distant band can pull a mark far out, and the centre too.", "The shares of the highest filled and the lowest empty state are means over any states that are degenerate with them. Those within 0.3 eV can differ, since a flatter band nearby can outweigh that state.", "The rest of the states lies in shells that aren't named, such as most elements' outer s, or in no orbital, as between the atoms. Most metals' empty p shells aren't projected on, so their neighbours' counts and shares take in part of that weight.", "The d shell of Ce is wide enough to take in part of the neighbours' states, so its weight in the filled states can be too high.", "These states are calculated without spin–orbit coupling, which would split Ce 4f and I 5p.", "The remaining notes are on the crystal's structure and ground state.", "A real form can lie above another if it is made at high pressure or temperature. DFT can also misrank two forms, as r²SCAN puts rutile above anatase, and hcp Co above bcc.", "r²SCAN leaves the 4f electron of trivalent Ce at the Fermi level, which can make an insulator a metal. A partly filled 4f shell has several states in r²SCAN, and a calculation can end in one that is up to 0.1 eV per atom above the lowest.", "r²SCAN+rVV10 can choose the wrong magnetic order, or give one to a crystal that really has none."], "caution": "The crystal's structure or ground state is in some doubt; see the notes after the results.", "structure": {"cell": {"a": 7.041, "b": 14.353, "c": 7.34}, "sites": [["Ce", "8c", 0.2425, 0.0839, 0.0289], ["S", "8c", -0.0004, 0.5242, 0.7576], ["I", "8c", 0.1835, 0.6989, 0.4072]], "relaxed_in": "r²SCAN+rVV10", "starting_structure": "a measured one from the Crystallography Open Database"}, "values": {"filled_shells": {"Ce 5d": {"electrons_per_atom": 1.7, "centre_eV": null, "lower_mark_eV": null, "upper_mark_eV": -2.2}, "Ce 4f": {"electrons_per_atom": 1.2, "centre_eV": -0.31, "lower_mark_eV": -2.4, "upper_mark_eV": 0.0}, "S 3p": {"electrons_per_atom": 4.6, "centre_eV": -2.91, "lower_mark_eV": -4.2, "upper_mark_eV": -1.8}, "I 5p": {"electrons_per_atom": 5.3, "centre_eV": -2.94, "lower_mark_eV": -4.3, "upper_mark_eV": -1.7}}, "shares_within_0.3_eV_of_the_valence_band_top_percent": {"Ce 4f": 97, "S 3p": 1, "Ce 5d": 1, "I 5p": 1}, "shares_within_0.3_eV_of_the_conduction_band_bottom_percent": {"Ce 4f": 95, "Ce 5d": 3, "S 3p": 1, "I 5p": 1, "the rest": 1}, "shares_of_the_highest_filled_state_percent": {"Ce 4f": 92, "S 3p": 5, "Ce 5d": 1, "I 5p": 1}, "shares_of_the_lowest_empty_state_percent": {"Ce 4f": 97, "Ce 5d": 2, "the rest": 1}, "other_spins_edge_below_the_valence_band_top_eV": 1.29, "other_spins_edge_above_the_conduction_band_bottom_eV": 0.4, "top_and_bottom_have_opposite_spins": false}, "ground_state": {"method": "r²SCAN+rVV10", "program": "our DFT code", "energy_above_hull_meV_per_atom": 6, "magnetic_order": "ferromagnetic", "kind_of_order_is_decided_in_this_method": false}, "notes_on_the_results": {"notes": ["Part of Ce 5d lies far down, among the s bands, which pull its lower mark down to −12.0 eV, and can pull its centre too, which comes out at −4.18 eV, so neither is given as a value.", "The remaining notes are on the crystal's structure and ground state.", "The crystal lies 6 meV per atom above another structure of this formula, one built by analogy with a form of SmSI, in space group R-3m.", "The magnetic order is undecided, since the lowest states are too close to rank with confidence.", "Beside the open 4f shell of trivalent Ce, the gap in r²SCAN+rVV10 usually opens at the 4f levels, and one of this size was typically a third of HSE06's in our tests."]}, "run_times": {"this_property": ["Our DFT code, r²SCAN+rVV10 single point with density of states (24 atoms, 48 k-points, 256-point k-mesh for the density of states, spin-polarised): 24 min on 16 vCPUs (AMD EPYC)."]}}